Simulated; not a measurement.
{"formula": "LiAcSnSe3", "space_group": "P2_1/m", "property": "relaxed structure and formation energy", "method": {"name": "r²SCAN+rVV10", "program": "dft", "known_error": "On compounds with a large volume per atom in our tests, it missed measured formation enthalpies by 0.06 eV per atom and volumes by 1.7% on average."}, "notes": ["A learned potential took the relaxation's first steps, and DFT finished it. No distortion of lower symmetry was looked for, except any that an order of spins or orbitals brings, so the crystal may be unstable against one.", "The values with spin–orbit coupling rest on a further run, with no atom moved. All the others leave it out.", "The hull is built from a list of measured and predicted phases of these elements, in the same method. Most of those were relaxed by a learned potential and then loosely by DFT, which in a few left the potential's cell as it was.", "A label such as Se1 counts that element's sites, in the structure's order.", "The formation energy is relative to bcc Li, fcc Ac, grey Sn and trigonal Se.", "Our list of phases has no other structure of this formula, so none was compared.", "Actinium has no stable isotope, so this crystal is radioactive.", "The gap in r²SCAN+rVV10 is typically 20 to 30% too narrow, by our tests."], "values": {"formation_energy_eV_per_atom": -1.434, "energy_above_hull_meV_per_atom": 74, "cohesive_energy_eV_per_atom": 4.27, "band_gap_eV": 1.58, "gap_is_direct": false, "least_direct_gap_eV": 1.72, "density_g_per_cm3": 5.83, "volume_Å3_per_atom": 28.01, "magnetic_order": "none", "formation_energy_with_spin_orbit_eV_per_atom": -1.427, "band_gap_with_spin_orbit_eV": 1.58, "least_direct_gap_with_spin_orbit_eV": 1.68, "dimensions_of_bonding": 3, "is_polar": false, "nearest_neighbours_Å": {"Li–Se": 2.56, "Sn–Se": 2.8, "Ac–Se": 3.15}, "neighbours": {"Li": "4 Se (2 at 2.56 and 2 at 2.57 Å), 2 Li at 3.04 Å and 2 Sn at 3.52 Å [LiSe₄ tetrahedron, angles 95 to 117°]", "Ac": "7 Se at 3.15 to 3.22 Å", "Sn": "6 Se at 2.80 to 3.32 Å and 2 Li at 3.52 Å [SnSe₆ octahedron, uneven bonds, angles 87 to 97°]", "Se1": "1 Li at 2.57 Å, 2 Sn at 3.02 Å and 3 Ac (1 at 3.19 and 2 at 3.22 Å)", "Se2": "3 Sn (1 at 2.80 and 2 at 3.03 Å) and 2 Ac at 3.16 Å", "Se3": "3 Li (2 at 2.56 and 1 at 2.57 Å), 2 Ac at 3.15 Å and 1 Sn at 3.32 Å"}, "shortest_distances_of_other_pairs_Å": {"Li–Ac": 3.57}, "lowest_mixture_of_other_formulas": [{"formula": "Ac2Se3", "space_group": "Pnma", "share_of_atoms": 0.417, "formation_energy_eV_per_atom": -2.384, "structure_is_by_analogy": true}, {"formula": "SnSe", "space_group": "Pnma", "share_of_atoms": 0.333, "formation_energy_eV_per_atom": -0.478, "structure_is_from": "the Materials Project"}, {"formula": "Li2Se", "space_group": "Fm-3m", "share_of_atoms": 0.25, "formation_energy_eV_per_atom": -1.42, "structure_is_from": "the Materials Project"}], "energy_above_that_mixture_meV_per_atom": 74}, "structure": {"cell": {"a": 8.851, "b": 4.206, "c": 9.211, "beta": 101.4}, "sites": [["Li", "2e", 0.0986, 0.25, 0.0938], ["Ac", "2e", 0.1729, 0.25, 0.7268], ["Sn", "2e", 0.66, 0.25, 0.6545], ["Se", "2e", 0.1033, 0.25, 0.3736], ["Se", "2e", 0.5858, 0.25, 0.3441], ["Se", "2e", 0.8028, 0.25, 0.0157]], "relaxed_in": "r²SCAN+rVV10", "before_relaxation": {"source": "a calculated one from the Alexandria database", "space_group": "P2_1/m", "cell": {"a": 8.988, "b": 4.222, "c": 9.278, "beta": 100.44}, "sites": [["Li", "2e", 0.0965, 0.25, 0.0918], ["Ac", "2e", 0.1689, 0.25, 0.7238], ["Sn", "2e", 0.6584, 0.25, 0.6562], ["Se", "2e", 0.1044, 0.25, 0.3727], ["Se", "2e", 0.5906, 0.25, 0.3468], ["Se", "2e", 0.8051, 0.25, 0.0206]]}}, "notes_on_the_results": {"notes": ["Through its 4 Se, Li shares edges with 2 Li, 3 Ac and 2 Sn, and corners with 2 Li (Li–Se–Li 111°), 3 Ac and 1 Sn. Through its 7 Se, Ac shares faces with 2 Ac, edges with 3 Li, 2 Ac and 4 Sn, and corners with 3 Li and 6 Sn. Through its 6 Se, Sn shares edges with 2 Li, 4 Ac and 4 Sn, and corners with 1 Li and 6 Ac.", "No moments survive from a start with parallel spins.", "The band gap is indirect, from a point near k = (0.44, 0, 0.22) to Γ. The least direct gap lies at a point near k = (0.53, 0, −0.4). Here k is in the reciprocal axes of the conventional cell."]}, "run_times": {"relaxation_and_ground_state": ["The learned potential PET-MAD, first guess at the structure, which DFT may not use (12 atoms): 19 s on 4 vCPUs (Intel Xeon).", "r²SCAN+rVV10 single point, 2 runs (12 atoms): 35 s (24 k-points) and 88 s (36 k-points, spin-polarised) on 4 vCPUs (Intel Xeon).", "r²SCAN+rVV10 single point (12 atoms, 120 k-points): 27 s on 16 vCPUs (Intel Xeon).", "r²SCAN+rVV10 relaxation (12 atoms, 36 k-points, 14 steps): 3.8 min on 16 vCPUs (Intel Xeon).", "r²SCAN+rVV10 single point with band energies, 2 runs (12 atoms, 36 k-points): 32 s (bands at 33 k-points) and 38 s (bands at 85 k-points) on 16 vCPUs (Intel Xeon).", "r²SCAN+rVV10 single point with band energies (12 atoms, 36 k-points, bands at 22 k-points): 50 s on 4 vCPUs (Intel Xeon).", "r²SCAN+rVV10+SOC single point with band energies (12 atoms, 24 k-points, bands at 13 k-points): 58 s on 16 vCPUs (Intel Xeon).", "Together these used 1.9 vCPU-hours."]}}